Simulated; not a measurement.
{"formula": "PbCuAs2O7", "space_group": "P2_1/c", "property": "magnetic ground state among collinear orders", "method": {"name": "r²SCAN", "program": "dft", "known_error": "On insulators without a U in our tests, it told rightly whether a magnet has a net moment or is an antiferromagnet in 124 of 135, missed measured ordered moments by 0.4 μB on average, and gave an order to 9 of 22 that really have none. Its competing phases and elements may have used any of our builds. Put on one zero, their energies agreed within 0.13 meV per atom in nine of ten, but about one magnetic run in fifty ended in another state."}, "notes": ["The moments are spins alone, and a site's is that within a sphere whose radius is about 0.4 of its atom's shortest bond.", "A label such as O3 counts that element's sites, in the structure's order.", "The values with spin–orbit coupling rest on a further run, with no atom moved and the spins started along c. All the others leave it out."], "caution": "Some of these results are doubtful; see the notes after them.", "structure": {"cell": {"a": 5.604, "b": 8.4, "c": 14.003, "beta": 111.65}, "sites": [["Pb", "4e", 0.0176, 0.1831, 0.2256], ["Cu", "4e", 0.3233, 0.635, 0.6178], ["As", "4e", 0.3343, 0.1896, 0.0077], ["As", "4e", 0.4081, 0.0263, 0.6587], ["O", "4e", 0.0939, 0.1747, 0.8947], ["O", "4e", 0.1568, 0.0464, 0.6941], ["O", "4e", 0.281, 0.097, 0.1053], ["O", "4e", 0.3282, 0.6211, 0.7613], ["O", "4e", 0.3292, 0.1049, 0.536], ["O", "4e", 0.3636, 0.6502, 0.4854], ["O", "4e", 0.4986, 0.162, 0.3468]], "relaxed_in": "r²SCAN", "starting_structure": "a calculated one from the Materials Project"}, "values": {"magnetic_order": "antiferromagnetic", "kind_of_order_is_decided_in_this_method": true, "net_moment_μB_per_formula_unit": 0.0, "site_moments_μB": {"Cu": [0.7, -0.7], "O3": [0.05, -0.05], "O4": [0.05, -0.05], "O6": [0.07, -0.07], "O7": [0.05, -0.05]}, "with_spin_orbit": {"sizes_of_spin_moments_μB": {"Cu": 0.7}}, "without_it_on_the_same_k_points": {"sizes_of_spin_moments_μB": {"Cu": 0.7}}, "list_of_orders": [{"order": "spins opposed in none of the Cu–Cu pairs at 4.51 Å, all at 4.98 Å and all at 5.46 Å", "energy_meV_per_magnetic_atom": -2.2}, {"order": "the ground state's order (spins opposed in all of the Cu–Cu pairs at 4.51 Å, all at 4.98 Å and all at 5.46 Å)", "energy_meV_per_magnetic_atom": -2.1}, {"order": "spins opposed in none of the Cu–Cu pairs at 4.51 Å, none at 4.98 Å and all at 5.46 Å", "energy_meV_per_magnetic_atom": -1.9}, {"order": "spins opposed in all of the Cu–Cu pairs at 4.51 Å, none at 4.98 Å and all at 5.46 Å", "energy_meV_per_magnetic_atom": -1.9}, {"order": "parallel spins", "energy_meV_per_magnetic_atom": 0}]}, "ground_state": {"method": "r²SCAN", "program": "dft", "energy_above_hull_meV_per_atom": 0}, "notes_on_the_results": {"notes": ["By their coarse meshes of k-points, the list's energies can be several meV off.", "Spins are opposed in all of the Cu–Cu pairs at 4.51 Å and in all at 4.98 Å. The spins form alternating (001) layers, 3.1 to 3.4 Å apart.", "This is the lowest state found from 14 collinear starts. The list's distances and energies, per Cu, are from rougher runs with fewer k-points, on the structure relaxed from parallel spins. With the full k-points, and relaxed only where that promised a gain, this state lies 2.1 meV per Cu below parallel spins. Relaxing this order promised next to no gain, so its structure is the one to which the parallel start relaxed. The order that is lowest in the list has no final run to set against this one, so the pattern of the opposed spins is in doubt. The list leaves out further states, from −1.2 up.", "Without a U, the gap in r²SCAN of a compound with moments on an open d shell can be several times too narrow."]}}